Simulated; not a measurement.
{"formula": "Nb2Zn2Al", "space_group": "Cmmm", "property": "Bader charges", "method": {"name": "r²SCAN, with Bader's analysis of the density", "program": "our DFT code", "known_error": "In our tests on over 100 crystals, our DFT code's and VASP's mean charges of an element differed by 0.01 e in the median, and by about 0.3 e at most, in perchlorates, where our DFT code's match a calculation with all the electrons."}, "notes": ["A Bader charge is not an oxidation state: in a salt it's usually smaller, and in an alloy it also counts how the atoms share the space.", "Our own script averages the atoms' charges, and gives any maximum of the density on a bond between two like atoms of a non-metal or metalloid to those atoms.", "Electrons between the atoms, as in an electride, count as an atom's unless the density has a maximum there."], "structure": {"cell": {"a": 4.228, "b": 12.837, "c": 2.915}, "sites": [["Nb", "4i", 0, 0.1059, 0], ["Zn", "4j", 0, 0.2993, 0.5], ["Al", "2c", 0.5, 0, 0.5]], "relaxed_in": "r²SCAN", "starting_structure": "a calculated one from the Alexandria database"}, "values": {"mean_charges_e": {"Nb": 0.39, "Zn": -0.63, "Al": 0.48}, "mean_basin_volumes_Å3": {"Nb": 17.2, "Zn": 16.0, "Al": 12.7}}, "ground_state": {"method": "r²SCAN", "program": "our DFT code", "energy_above_hull_meV_per_atom": 105, "magnetic_order": "none"}, "run_times": {"this_property": ["Our DFT code, r²SCAN single point with Bader charges (5 atoms, 1,056 k-points): 29 s on 4 vCPUs (Intel Xeon)."]}}